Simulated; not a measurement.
{"formula": "Ta4Nb5V", "space_group": "P4/mmm", "property": "plasma frequency and Fermi velocity", "method": {"name": "r²SCAN", "program": "The DFT code and BoltzTraP2 26.3.1", "known_error": "In our tests on 28 metals, its plasma frequencies missed the measured ones by 13% in the median and were mostly too high, most of all in the magnets Fe and FeSn, at 1.7 and 2.6 times the measured."}, "notes": ["BoltzTraP2 interpolated the bands from 8514 irreducible k-points. The sums over the Fermi surface are at 300 K, without spin–orbit coupling. The plasma frequency is Drude's, unscreened. All electrons are taken to have one mean free path λ, which isn't calculated. Correlations that make electrons heavier are left out.", "These are the figures of the magnetic order that is given, and can change much with that order.", "The remaining notes are on the crystal's structure and ground state.", "r²SCAN can give a metal moments that are too large, or that the real one lacks, and can choose the wrong order."], "values": {"plasma_frequency_eV": 5.81, "rms_fermi_velocity_1e5_m_per_s": 4.23, "resistivity_times_mean_free_path_1e-16_ohm_m2": 6.67, "lowest_plasma_frequency_eV": 4.33, "highest_plasma_frequency_eV": 6.42, "resistivity_times_mean_free_path_along_best_axis_1e-16_ohm_m2": 5.43, "resistivity_times_mean_free_path_along_worst_axis_1e-16_ohm_m2": 12.3}, "structure": {"cell": {"a": 3.296, "c": 16.306}, "sites": [["Ta", "2g", 0, 0, 0.1015], ["Ta", "2g", 0, 0, 0.3043], ["Nb", "1c", 0.5, 0.5, 0], ["Nb", "2h", 0.5, 0.5, 0.2037], ["Nb", "2h", 0.5, 0.5, 0.4055], ["V", "1b", 0, 0, 0.5]], "relaxed_in": "r²SCAN", "starting_structure": "a calculated one from the Alexandria database"}, "ground_state": {"method": "r²SCAN", "program": "dft", "energy_above_hull_meV_per_atom": 39, "magnetic_order": "antiferromagnetic"}, "notes_on_the_results": {"notes": ["The plasma frequency is 6.42 eV in the ab plane and 4.33 along c, with a root mean square of 5.81. On their own k-mesh, these sums have 1.28 states per eV and atom at the Fermi level.", "The resistivity times λ is 5.43 × 10⁻¹⁶ Ω m² in the ab plane and 12.3 along c, with a harmonic mean of 6.67."]}, "run_times": {"this_property": ["r²SCAN single point with band energies, 47 runs (20 atoms, 256 k-points, spin-polarised): from 42 s (bands at 30 k-points) to 3.0 min (bands at 320 k-points) on 16 vCPUs, summing to 1.8 h.", "BoltzTraP2, band interpolation and Boltzmann transport, 6 runs (20 atoms, 44 bands): from 16 s (72 irreducible k-points) to 3.0 min (2,990 irreducible k-points) on 4 vCPUs (AMD EPYC), summing to 5.2 min.", "BoltzTraP2, band interpolation and Boltzmann transport (20 atoms, 44 bands, 8,514 irreducible k-points): 11 min on 32 vCPUs (AMD EPYC).", "Together these used 34 vCPU-hours."]}}